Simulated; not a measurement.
{"formula": "NaInI2", "space_group": "R3m", "property": "spin–orbit splittings at the band edges", "method": {"name": "r²SCAN with spin–orbit coupling", "program": "dft", "known_error": "In our tests on 11 semiconductors with no atom heavier than tellurium, r²SCAN's split-off energies were typically 5% under the measured ones (in Carrier and Wei, arXiv:cond-mat/0403409), while its gaps are usually too narrow, and its spin splittings have had only one test against measurement (Sakano et al., arXiv:1205.3005)."}, "notes": ["The bands, and so the gap, were made self-consistent with spin–orbit coupling, with no atom moved.", "Coordinates of k are in the reciprocal axes of the conventional cell.", "The remaining notes are on the crystal's structure and ground state.", "The gap of a halide in r²SCAN+rVV10 is typically 25 to 35% too narrow, by our tests.", "With spin–orbit coupling a gap in r²SCAN+rVV10 is usually too narrow, so it needn't be nearer the real one than the gap without."], "caution": "The crystal's structure or ground state is in some doubt; see the notes after the results.", "structure": {"cell": {"a": 4.537, "c": 24.735}, "sites": [["Na", "3a", 0, 0, 0], ["In", "3a", 0, 0, 0.1676], ["I", "3a", 0, 0, 0.4079], ["I", "3a", 0, 0, 0.5929]], "relaxed_in": "r²SCAN+rVV10", "starting_structure": "a calculated one from the Alexandria database"}, "values": {"r²SCAN_gap_without_the_coupling_eV": 2.3, "r²SCAN_gap_with_the_coupling_eV": 2.15, "valence_top_at": "zone-boundary point k = (0, 0, 1.5)", "conduction_bottom_at": "near k = (0.31, 0.31, 1.5)", "valence_spin_splitting_meV": 0, "valence_spin_splitting_coefficient_α_eV_Å": "under 0.05", "conduction_spin_splitting_meV": 87}, "ground_state": {"method": "r²SCAN+rVV10", "program": "dft", "energy_above_hull_meV_per_atom": 57, "magnetic_order": "none"}, "notes_on_the_results": {"notes": ["Without the coupling, neither edge is a threefold level that lies clear of the other bands, so no split-off energy is given.", "Spins at the valence edge: the band's two branches lie within 1 meV of each other. Near the zone-boundary point k = (0, 0, 1.5) they have no splitting that is linear in k, or one with a coefficient under 0.05 eV Å. The fit gives about 0.036, which is too small to be resolved here.", "Spins at the conduction edge: the band's two branches lie 87 meV apart. The edge is a valley away from the k-points at which time reversal makes them meet, so it has no linear coefficient. Of such points the band comes nearest to the edge at the zone-boundary point k = (0.5, 0, 0.5), 40 meV higher, near which its branches part by 2αk, with α of 0.07 eV Å roughly along [2 1 0] and next to nothing across it.", "The remaining notes are on the crystal's structure and ground state.", "Another structure of this formula, one from Alexandria in space group R-3m, lies 12 meV per atom below the crystal."]}, "run_times": {"this_property": ["r²SCAN single point, 2 runs (4 atoms): 5 s (256 k-points) and 8 s (64 k-points) on 4 vCPUs (Intel Xeon).", "r²SCAN single point with band energies, 4 runs (4 atoms, 64 k-points): from 5 s (bands at 19 k-points) to 12 s (bands at 48 k-points) on 4 vCPUs (Intel Xeon), summing to 34 s.", "r²SCAN+SOC single point with band energies (4 atoms, 64 k-points, with a search for the band edges over many further k-points): 13 s on 16 vCPUs (Intel Xeon).", "Together these used 6.6 vCPU-minutes."]}}